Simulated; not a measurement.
{"formula": "RbCeSnSe3", "space_group": "P2_1/m", "property": "relaxed structure and formation energy", "method": {"name": "r²SCAN+rVV10", "program": "dft", "known_error": "On compounds with a large volume per atom in our tests, it missed measured formation enthalpies by 0.06 eV per atom and volumes by 1.7% on average. Its competing phases and elements may have used any of our builds. Put on one zero, their energies agreed within 0.13 meV per atom in nine of ten, but about one magnetic run in fifty ended in another state."}, "notes": ["A learned potential took the relaxation's first steps, and DFT finished it. No distortion of lower symmetry was looked for, except any that an order of spins or orbitals brings, so the crystal may be unstable against one.", "The values with spin–orbit coupling rest on a further run, with no atom moved and the spins started along c. All the others leave it out.", "The hull is built from a list of measured and predicted phases of these elements, in the same method. Most of those were relaxed by a learned potential and then loosely by DFT, which in a few left the potential's cell as it was.", "A label such as Se1 counts that element's sites, in the structure's order.", "The formation energy is relative to bcc Rb, fcc Ce, grey Sn and trigonal Se.", "Our list of phases has no other structure of this formula, so none was compared.", "r²SCAN leaves the 4f electron of trivalent Ce at the Fermi level, which can make an insulator a metal. A partly filled 4f shell has several states in r²SCAN, and a calculation can end in one that is up to 0.1 eV per atom above the lowest.", "Beside the open 4f shell of trivalent Ce, Eu or Yb, the gap in r²SCAN+rVV10 usually opens at the 4f levels, and was 4 to 8 times too narrow in our tests on five oxides.", "r²SCAN+rVV10 can choose the wrong magnetic order, or give one to a crystal that really has none.", "The moment on Ce is the spin alone, without the orbital moment, which opposes the spin and is usually larger."], "caution": "Some of these results are doubtful; see the notes after them.", "values": {"formation_energy_eV_per_atom": -1.46, "energy_above_hull_meV_per_atom": 44, "cohesive_energy_eV_per_atom": 4.25, "band_gap_eV": 0.42, "gap_is_direct": false, "least_direct_gap_eV": 0.52, "density_g_per_cm3": 4.67, "volume_Å3_per_atom": 34.43, "magnetic_order": "ferromagnetic", "kind_of_order_is_decided_in_this_method": false, "net_moment_μB_per_formula_unit": 1.0, "formation_energy_with_spin_orbit_eV_per_atom": -1.456, "band_gap_with_spin_orbit_eV": 0.37, "dimensions_of_bonding": 3, "is_polar": false, "nearest_neighbours_Å": {"Sn–Se": 2.64, "Ce–Se": 2.93, "Rb–Se": 3.43}, "neighbours": {"Rb": "7 Se at 3.43 to 4.02 Å and 1 Sn at 3.63 Å", "Ce": "6 Se (1 at 2.93, 2 at 2.95 and 3 at 3.02 Å) [CeSe₆ octahedron, angles 86 to 99°]", "Sn": "3 Se (1 at 2.64 and 2 at 2.77 Å) and 2 Sn at 3.24 Å [SnSe₃, with angles of 100 and 101°]", "Se1": "1 Sn at 2.64 Å, 2 Ce at 3.02 Å and 2 Rb at 3.56 Å", "Se2": "3 Ce (1 at 2.93 and 2 at 2.95 Å) and 2 Rb at 3.43 Å", "Se3": "2 Sn at 2.77 Å, 1 Ce at 3.02 Å and 3 Rb (1 at 3.60 and 2 at 4.02 Å)"}, "shortest_distances_of_other_pairs_Å": {"Ce–Sn": 3.93}, "lowest_mixture_of_other_formulas": [{"formula": "RbCeSe2", "space_group": "R-3m", "share_of_atoms": 0.667, "formation_energy_eV_per_atom": -2.017, "structure_is_from": "the Materials Project"}, {"formula": "SnSe", "space_group": "Pnma", "share_of_atoms": 0.333, "formation_energy_eV_per_atom": -0.478, "structure_is_from": "the Materials Project"}], "energy_above_that_mixture_meV_per_atom": 44}, "structure": {"cell": {"a": 8.817, "b": 4.269, "c": 11.447, "beta": 106.5}, "sites": [["Rb", "2e", 0.2346, 0.25, 0.2716], ["Ce", "2e", 0.6471, 0.25, 0.153], ["Sn", "2e", 0.1387, 0.25, 0.5597], ["Se", "2e", 0.1014, 0.25, 0.7804], ["Se", "2e", 0.5936, 0.25, 0.8884], ["Se", "2e", 0.6539, 0.25, 0.4181]], "relaxed_in": "r²SCAN+rVV10", "before_relaxation": {"source": "a calculated one from the Alexandria database", "space_group": "P2_1/m", "cell": {"a": 8.903, "b": 4.361, "c": 11.732, "beta": 107.43}, "sites": [["Rb", "2e", 0.2273, 0.25, 0.2618], ["Ce", "2e", 0.645, 0.25, 0.1525], ["Sn", "2e", 0.1463, 0.25, 0.5643], ["Se", "2e", 0.1092, 0.25, 0.7842], ["Se", "2e", 0.5913, 0.25, 0.8931], ["Se", "2e", 0.6511, 0.25, 0.4077]]}}, "notes_on_the_results": {"notes": ["The lowest orders that were compared lie within 1 meV per magnetic atom of each other, so in this method the crystal would order only below about 10 K, if at all, unless other pairs of spins couple more strongly.", "Through its 6 Se, Ce shares edges with 4 Ce and 2 Sn. Through its 3 Se, Sn shares edges with 2 Ce, and corners with 2 Sn (Sn–Se–Sn 101°). That count leaves out Rb.", "The magnetic order is undecided, since the lowest states are too close to rank with confidence.", "The band gap runs from the top of the valence bands at a point near k = (0.5, 0.42, −0.5) in the majority spin to the bottom of the conduction bands at Γ in the other. The least direct gap within one spin lies at Γ. Here k is in the reciprocal axes of the conventional cell."]}, "run_times": {"relaxation_and_ground_state": ["The learned potential PET-MAD, first guess at the structure, which DFT may not use (12 atoms): 19 s on 4 vCPUs (Intel Xeon).", "r²SCAN+rVV10 single point (12 atoms, 24 k-points, spin-polarised): 2.3 min on 4 vCPUs (Intel Xeon).", "r²SCAN+rVV10 single point, 15 runs (spin-polarised): from 37 s to 3.2 min (both of those: 24 atoms, 24 k-points, light settings) on 16 vCPUs (Intel Xeon), summing to 26 min.", "r²SCAN+rVV10 relaxation (12 atoms, 48 k-points, spin-polarised, 12 steps): 7.2 min on 16 vCPUs (Intel Xeon).", "r²SCAN+rVV10 single point (12 atoms, 48 k-points, light settings): 23 s on 4 vCPUs (Intel Xeon).", "r²SCAN+rVV10 single point, 4 runs (spin-polarised): from 30 s (24 atoms, 24 k-points, light settings) to 1.9 min (48 atoms, 18 k-points, light settings) on 16 vCPUs (Intel Xeon), summing to 5.2 min.", "r²SCAN+rVV10 single point with band energies, 3 runs (12 atoms, spin-polarised): from 63 s (30 k-points, bands at 20 k-points) to 1.7 min (108 k-points, bands at 20 k-points) on 16 vCPUs, summing to 3.8 min.", "r²SCAN+rVV10+SOC single point with band energies (12 atoms, 30 k-points, bands at 20 k-points): 26 s on 16 vCPUs (AMD EPYC).", "Together these used 12 vCPU-hours."]}}